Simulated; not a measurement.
{"formula": "VIr2Pd", "space_group": "Ama2", "property": "magnetic ground state among collinear orders", "method": {"name": "r²SCAN", "program": "dft", "known_error": "On metals of V to Ni other than oxides and halides in our tests, it told rightly whether a magnet has a net moment or is an antiferromagnet in 82 of 96, made strong magnets' net moments 14% too large on average, and gave moments to 13 of 22 that have no magnetic order. Its competing phases and elements may have used any of our builds. Put on one zero, their energies agreed within 0.13 meV per atom in nine of ten, but about one magnetic run in fifty ended in another state."}, "notes": ["The values leave out spin–orbit coupling."], "values": {"magnetic_order": "none", "kind_of_order_is_decided_in_this_method": true, "net_moment_μB_per_formula_unit": 0.0}, "structure": {"cell": {"a": 4.342, "b": 9.452, "c": 5.423}, "sites": [["V", "4b", 0.25, 0.1708, 0], ["Ir", "4b", 0.25, 0.1694, 0.4949], ["Ir", "4b", 0.25, 0.4179, 0.7469], ["Pd", "4b", 0.25, 0.4171, 0.2514]], "relaxed_in": "r²SCAN", "starting_structure": "a calculated one from the Open Quantum Materials Database"}, "ground_state": {"method": "r²SCAN", "program": "dft", "energy_above_hull_meV_per_atom": 84}, "notes_on_the_results": {"notes": ["No lower state came from starting with parallel or opposed spins."]}}